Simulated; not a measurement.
{"formula": "GaSe", "space_group": "C2/m", "property": "infrared spectrum", "method": {"name": "r²SCAN+rVV10, from the harmonic vibrations at Γ and the Born charges, with the response to a field in r²SCAN", "program": "dft", "known_error": "In our tests of r²SCAN on 200 measured infrared and Raman lines of 41 crystals, half of the frequencies were within 1.6% and nine in ten within 7%, soft ones worst, but no intensity was compared with a measurement."}, "notes": ["By symmetry, the optical modes are 12Ag + 6Bg, seen in Raman spectra alone; and 5Au + 10Bu, seen in infrared spectra alone.", "Only a few kinds of bond are examined in naming a mode's motion, so it may also stretch others.", "The lines are at their harmonic, transverse frequencies. Stability away from Γ wasn't calculated. Intensities are areas, averaged over directions and for a mole of the formula as it's written. A relative one has the largest as 100, and is null where symmetry forbids the line. Brackets give the direction of the field that is absorbed. Only the main shares of the kinetic energy are given.", "The remaining notes are on the crystal's structure and ground state.", "The gap in r²SCAN+rVV10 is typically 20 to 30% too narrow, by our tests."], "values": {"infrared_active_lines": 15, "strongest_line_cm-1": 206, "its_intensity_km_per_mol": 110, "total_intensity_km_per_mol": 295, "highest_polar_longitudinal_frequency_cm-1": 295, "lines": [{"frequency_cm-1": 52, "symmetry": "Ag", "relative_intensity": null, "raman_active": true, "kinetic_energy": "Se 53%, Ga 47%"}, {"frequency_cm-1": 55, "symmetry": "Bu (⊥ b)", "relative_intensity": 0, "raman_active": false, "kinetic_energy": "Ga 51%, Se 49%"}, {"frequency_cm-1": 57, "symmetry": "Bg", "relative_intensity": null, "raman_active": true, "kinetic_energy": "Se 52%, Ga 48%"}, {"frequency_cm-1": 67, "symmetry": "Au (∥ b)", "relative_intensity": 0, "raman_active": false, "kinetic_energy": "Ga 50%, Se 50%"}, {"frequency_cm-1": 68, "symmetry": "Ag", "relative_intensity": null, "raman_active": true, "kinetic_energy": "Se 51%, Ga 49%"}, {"frequency_cm-1": 71, "symmetry": "Bg", "relative_intensity": null, "raman_active": true, "kinetic_energy": "Ga 52%, Se 48%"}, {"frequency_cm-1": 85, "symmetry": "Bg", "relative_intensity": null, "raman_active": true, "kinetic_energy": "Ga 51%, Se 49%"}, {"frequency_cm-1": 89, "symmetry": "Ag", "relative_intensity": null, "raman_active": true, "kinetic_energy": "Se 55%, Ga 45%"}, {"frequency_cm-1": 90, "symmetry": "Au (∥ b)", "relative_intensity": 0, "raman_active": false, "kinetic_energy": "Ga 53%, Se 47%"}, {"frequency_cm-1": 98, "symmetry": "Ag", "relative_intensity": null, "raman_active": true, "kinetic_energy": "Ga 50%, Se 50%"}, {"frequency_cm-1": 117, "symmetry": "Bu (⊥ b)", "relative_intensity": 3, "raman_active": false, "kinetic_energy": "Ga 52%, Se 48%"}, {"frequency_cm-1": 120, "symmetry": "Bu (⊥ b)", "relative_intensity": 1, "raman_active": false, "kinetic_energy": "Se 57%, Ga 43%"}, {"frequency_cm-1": 149, "symmetry": "Ag", "relative_intensity": null, "raman_active": true, "kinetic_energy": "Se 84%, Ga 16%"}, {"frequency_cm-1": 151, "symmetry": "Bu (⊥ b)", "relative_intensity": 7, "raman_active": false, "kinetic_energy": "Se 84%, Ga 16%"}, {"frequency_cm-1": 157, "symmetry": "Ag", "relative_intensity": null, "raman_active": true, "kinetic_energy": "Se 92%"}, {"frequency_cm-1": 179, "symmetry": "Bu (⊥ b)", "relative_intensity": 38, "raman_active": false, "kinetic_energy": "Se 72%, Ga 28%", "motion": "stretches Ga–Se"}, {"frequency_cm-1": 190, "symmetry": "Ag", "relative_intensity": null, "raman_active": true, "kinetic_energy": "Se 73%, Ga 27%", "motion": "stretches Ga–Se"}, {"frequency_cm-1": 193, "symmetry": "Bg", "relative_intensity": null, "raman_active": true, "kinetic_energy": "Ga 50%, Se 50%", "motion": "stretches Ga–Se"}, {"frequency_cm-1": 195, "symmetry": "Bu (⊥ b)", "relative_intensity": 18, "raman_active": false, "kinetic_energy": "Se 57%, Ga 43%", "motion": "stretches Ga–Se"}, {"frequency_cm-1": 197, "symmetry": "Au (∥ b)", "relative_intensity": 10, "raman_active": false, "kinetic_energy": "Se 50%, Ga 50%", "motion": "stretches Ga–Se"}, {"frequency_cm-1": 201, "symmetry": "Bg", "relative_intensity": null, "raman_active": true, "kinetic_energy": "Se 51%, Ga 49%", "motion": "stretches Ga–Se"}, {"frequency_cm-1": 201, "symmetry": "Au (∥ b)", "relative_intensity": 17, "raman_active": false, "kinetic_energy": "Se 52%, Ga 48%", "motion": "stretches Ga–Se"}, {"frequency_cm-1": 204, "symmetry": "Ag", "relative_intensity": null, "raman_active": true, "kinetic_energy": "Ga 58%, Se 42%", "motion": "stretches Ga–Se"}, {"frequency_cm-1": 206, "symmetry": "Au (∥ b)", "relative_intensity": 100, "raman_active": false, "kinetic_energy": "Ga 52%, Se 48%", "motion": "stretches Ga–Se"}, {"frequency_cm-1": 207, "symmetry": "Bg", "relative_intensity": null, "raman_active": true, "kinetic_energy": "Ga 51%, Se 49%", "motion": "stretches Ga–Se"}, {"frequency_cm-1": 233, "symmetry": "Bu (⊥ b)", "relative_intensity": 51, "raman_active": false, "kinetic_energy": "Ga 60%, Se 40%", "motion": "stretches Ga–Se"}, {"frequency_cm-1": 241, "symmetry": "Bu (⊥ b)", "relative_intensity": 15, "raman_active": false, "kinetic_energy": "Ga 62%, Se 38%", "motion": "stretches Ga–Se"}, {"frequency_cm-1": 248, "symmetry": "Ag", "relative_intensity": null, "raman_active": true, "kinetic_energy": "Ga 63%, Se 37%", "motion": "stretches Ga–Se"}, {"frequency_cm-1": 256, "symmetry": "Ag", "relative_intensity": null, "raman_active": true, "kinetic_energy": "Ga 64%, Se 36%", "motion": "stretches Ga–Se"}, {"frequency_cm-1": 258, "symmetry": "Bu (⊥ b)", "relative_intensity": 6, "raman_active": false, "kinetic_energy": "Ga 63%, Se 37%", "motion": "stretches Ga–Se"}, {"frequency_cm-1": 289, "symmetry": "Ag", "relative_intensity": null, "raman_active": true, "kinetic_energy": "Ga 88%"}, {"frequency_cm-1": 294, "symmetry": "Bu (⊥ b)", "relative_intensity": 2, "raman_active": false, "kinetic_energy": "Ga 88%"}, {"frequency_cm-1": 313, "symmetry": "Ag", "relative_intensity": null, "raman_active": true, "kinetic_energy": "Ga 85%, Se 15%"}]}, "structure": {"cell": {"a": 16.601, "b": 3.757, "c": 9.818, "beta": 104.74}, "sites": [["Ga", "4i", 0.0665, 0, 0.0876], ["Ga", "4i", 0.2539, 0, 0.699], ["Ga", "4i", 0.3623, 0, 0.5754], ["Se", "4i", 0.0441, 0, 0.3296], ["Se", "4i", 0.3438, 0, 0.3202], ["Se", "4i", 0.3423, 0, 0.9418]], "relaxed_in": "r²SCAN+rVV10", "starting_structure": "a calculated one from the Alexandria database"}, "ground_state": {"method": "r²SCAN+rVV10", "program": "dft", "energy_above_hull_meV_per_atom": 17, "magnetic_order": "none"}, "notes_on_the_results": {"notes": ["The Born charges, as means over directions and each element's atoms, are 1.81 for Ga and −1.81 for Se. A line's dipole needn't follow from the mean Born charges, since their principal values run from 0.81 to 2.39 for Ga and from −2.59 to −0.85 for Se.", "The remaining notes are on the crystal's structure and ground state.", "The crystal lies 17 meV per atom above another structure of this formula, a measured one (COD 2105478) in space group P-6m2."]}, "run_times": {"this_property": ["r²SCAN+rVV10 finite-difference Γ-point phonons with their ground state (12 atoms, 60 k-points): 2.8 min on 16 vCPUs (Intel Xeon).", "r²SCAN DFPT permittivity and Born charges with their ground state (12 atoms, 60 k-points, further k-points of its own for the field's response): 51 s on 16 vCPUs (AMD EPYC).", "Together these used 59 vCPU-minutes."]}}